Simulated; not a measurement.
{"property": "XPS core-level shifts at a defect", "host": "litharge-type SnO", "formula": "SnO", "space_group": "P4/nmm", "defect": "F on a site of O next to a vacancy of O", "symbol": "F_O–v_O(+1)", "charge": 1, "series": ["Core-level shifts of F in litharge-type SnO", "Core-level shifts of the host's atoms around a guest on a site of O next to a vacancy of O in litharge-type SnO"], "method": "Every value is calculated by DFT, and not measured, in the plane-wave PAW program VASP 6.6.1. The cell has 120 sites, on a lattice from r²SCAN in our DFT code, with one mean-value k-point, a cutoff of 410 eV and the PAW files F, O and Sn_d. The start is the lowest state of this charge in an earlier search of many sites, shapes and spins, in r²SCAN and HSE06. Its relaxation is in the meta-GGA r²SCAN, as a closed shell. That state's bonds, charges and core levels are used to choose at most three atoms, within 5.5 Å of the defect. On that structure, r²SCAN, the screened hybrid HSE06 and the GGA PBEsol give each one's binding energy as the difference of two total energies (ΔSCF), without and with a whole core hole. Its electron leaves the cell, the valence electrons relax, and the atoms and the other core electrons are held. The hole has no spin, and there is no spin–orbit coupling. Such an energy holds a constant of the PAW file, so only its shift is given, from a reference in the same supercell. Our own code aligns each cell with the perfect one by its far atoms' core levels, and takes out the potential of a charged defect's images, as Kumagai and Oba's point charges (Phys. Rev. B 89, 195205) in the crystal's calculated static permittivity. Bader charges are from critic2, with the smooth valence density summed in the whole density's basins, so they can differ from all-electron ones. The warm-ups start from neutral atoms' density, which in a charged cell draws a harmless warning from VASP's mixer (BRMIX).", "definitions": "A positive shift is to a higher binding energy. It's that between two peaks of one sample, with one Fermi level, in the limit of few defects. A defect that moves the Fermi level also moves all the peaks together, which isn't counted. A charged defect's own potential is counted, with no screening by free carriers or by a nearby defect of the other sign. The initial-state part is from the Kohn–Sham core level in the ground state, and the screening part is the rest, which is negative where the electrons screen the hole better than at the reference. The final state is the one that an SCF with a closed shell reached, and there are no satellites, widths or intensities. Few atoms lie beside a dilute defect, so a shift doesn't show that its peak could be seen. A small v is a vacancy.", "lab_check": "This method missed its lab check, whose mark was a mean miss of 25%. On 36 shifts of a host's atom with one or two known bonds changed, r²SCAN's mean miss was 0.63 eV, or 56% of the measured shifts' mean size (59% in HSE06 and 52% in PBEsol). Of the 34 that were measured at 0.3 eV or more, it gave 33 the right sign and 1 almost no shift, but it gave the smaller shift of Si–H in silicon the wrong sign. All are lines of O, C, Si, Ge or As, so no metal's line was checked, and none was measured at a lone defect in a bulk crystal. They are of the same bond at a surface, at an interface or in a film, where its strain, screening and charge differ. Our shift was too large in 13 of the 14 where our defect was charged (mostly O–H), and too small in 15 of the 22 where it was neutral. On 6 shifts between two forms of a guest, mostly in heavily doped or implanted samples, r²SCAN's mean miss was 2.55 eV (89%), with every sign right. Most of that miss is from two shifts in SiO₂ between forms of opposite charge, which it made about 2.5 times too large.", "known_error": "In our tests in r²SCAN, a cell about twice as large moved 35 shifts at 16 charged defects by a mean 0.02 eV (1.5% of their mean size) and at most 0.08, and 12 shifts at 6 neutral ones by a mean 0.04 eV (6%) and at most 0.15, at a deep defect in silicon. A cutoff of 600 eV with harder PAW files for the light elements moved 20 shifts by a mean 0.01 eV (0.7%). Like atoms' core levels in the perfect cells differ by up to 0.04 eV, and mostly by under 0.01, so a shift of under 0.1 eV means little. Searching 61 defects again, with three times the random moves, found a lower state at 7 of their 183 stable charges (4%).", "lines": [{"line": "F 1s", "atom": "F1", "which": "the defect's own F", "neighbours_in_r²SCAN": "4 Sn at 2.30 to 2.44 Å and 3 O at 2.57 to 2.62 Å", "Bader_charge_in_r²SCAN_e": -0.84, "against": "the line of F_O(+1) in the same crystal", "shift_eV": {"r²SCAN": -0.14, "HSE06": -0.14, "PBEsol": -0.1}, "agreement_between_methods": "The three methods don't settle the sign, as at least one is within 0.1 eV of zero. They span 0.04 eV, or 32% of their mean size.", "parts_in_r²SCAN_eV": {"initial_state": -0.01, "screening": -0.13}, "alignment_and_images_included_in_r²SCAN_eV": -0.03, "reference_sites_in_r²SCAN": [{"neighbours": "4 Sn at 2.37 to 2.38 Å and 4 O at 2.62 to 2.63 Å", "Bader_charge_e": -0.84}]}, {"line": "Sn 3d", "atom": "Sn2", "which": "the Sn whose bonds the defect changes most, or one of several such, which is on or near a site of its own, 2.2 Å from the nearest part of the defect", "neighbours_in_r²SCAN": "2 O at 2.16 to 2.24 Å and 1 F at 2.43 Å", "Bader_charge_in_r²SCAN_e": 0.91, "against": "the line of Sn in the perfect crystal", "note": "With the hole the far atoms feel only part of the charge that they do of a hole in the perfect crystal (65% in PBEsol). So some charge may have fallen towards that hole, or another final state may lie close by, and this shift is less sure.", "shift_eV": {"r²SCAN": -0.18, "HSE06": -0.2, "PBEsol": -0.12}, "agreement_between_methods": "The three methods agree on the sign. They span 0.08 eV, or 48% of their mean size.", "parts_in_r²SCAN_eV": {"initial_state": 0.33, "screening": -0.51}, "alignment_and_images_included_in_r²SCAN_eV": 0.13, "reference_sites_in_r²SCAN": [{"neighbours": "4 O at 2.23 Å", "Bader_charge_e": 1.32}]}, {"line": "O 1s", "atom": "O12", "which": "of the O at and around the defect, the one with the largest initial-state shift, which is on or near a site of its own, 2.7 Å from the nearest part of the defect", "neighbours_in_r²SCAN": "4 Sn at 2.15 to 2.26 Å", "Bader_charge_in_r²SCAN_e": -1.31, "against": "the line of O in the perfect crystal", "shift_eV": {"r²SCAN": 0.29, "HSE06": 0.29, "PBEsol": 0.3}, "agreement_between_methods": "The three methods agree on the sign. They span 0.01 eV, or 3% of their mean size.", "parts_in_r²SCAN_eV": {"initial_state": 0.41, "screening": -0.12}, "alignment_and_images_included_in_r²SCAN_eV": 0.12, "reference_sites_in_r²SCAN": [{"neighbours": "4 Sn at 2.23 Å", "Bader_charge_e": -1.32}]}], "structure_in_r²SCAN": {"shape": "One F lies on a 4-fold site of O, with 4 Sn at 2.30 to 2.44 Å and 3 O at 2.57 to 2.62 Å. A 4-fold site of O is empty, 2.81 Å from the F.", "largest_force_eV_per_Å": 0.03, "triplet_above_the_closed_shell_at_this_structure_and_k_point_eV": 0.88, "nearest_and_most_shifted_atoms": {"columns": "atom, x, y and z (Å from the defect's middle), Bader charge (e), and initial-state shift (eV; F 1s, O 1s and Sn 3d) from its own site in the perfect crystal, or for one of the defect's own atoms from its reference", "rows": ["F1 0.996 0.995 0.007 -0.84 -0.01", "Sn2 0.843 -1.141 1.156 +0.91 +0.33", "Sn3 -1.124 0.849 -1.189 +0.93 +0.35", "Sn4 -2.911 -0.992 1.147 +1.08 +0.29", "Sn5 -0.982 -2.913 -1.166 +1.06 +0.28", "Sn6 2.952 0.919 -1.197 +1.33 +0.38", "Sn7 0.904 2.973 1.180 +1.33 +0.37", "O8 2.797 2.826 -0.006 -1.31 +0.20", "O9 2.745 -0.953 -0.007 -1.31 +0.22", "O10 -0.953 2.746 -0.034 -1.31 +0.23", "O11 -2.875 -2.871 -0.015 -1.32 +0.28", "O12 -2.943 0.891 -0.046 -1.31 +0.41", "O13 0.926 -2.971 0.015 -1.31 +0.40", "O14 4.728 0.915 -0.006 -1.31 +0.28", "O15 0.883 4.758 -0.010 -1.32 +0.28", "O16 -0.999 -4.815 -0.038 -1.31 +0.16"]}, "references": {"F_O(+1)": "One F lies on a 4-fold site of O, with 4 Sn at 2.37 to 2.38 Å and 4 O at 2.62 to 2.63 Å."}, "primitive_cell_Å": ["3.8079 0.0000 0.0000", "0.0000 3.8079 0.0000", "0.0000 0.0000 4.9387"], "supercell_matrix": [[-1, -2, 2], [2, 1, 2], [-2, 3, 0]], "nearest_image_Å": 13}, "run_times": ["r²SCAN relaxation in VASP, with core levels and a triplet's single point, 2 runs (119 to 120 atoms): 728 to 777 s each on 16 vCPUs (AMD EPYC, Intel Xeon).", "r²SCAN relaxation of the perfect cell in VASP, with core levels (120 atoms): 358 s on 16 vCPUs (Intel Xeon).", "r²SCAN single point in VASP, and its Bader charges in critic2, 3 runs (119 to 120 atoms): 302 to 340 s each on 16 vCPUs (AMD EPYC, Intel Xeon).", "r²SCAN single points without a core hole and with each, in VASP, from a semilocal warm-up, 4 runs (119 to 120 atoms): 776 to 1,772 s each on 16 vCPUs (AMD EPYC, Intel Xeon).", "HSE06 single point without a core hole, in VASP, from a semilocal warm-up, 3 runs (119 to 120 atoms): 1,103 to 1,910 s each on 16 vCPUs (AMD EPYC).", "HSE06 single point with a core hole, in VASP, from a semilocal warm-up, 6 runs (119 to 120 atoms): 925 to 2,070 s each on 16 vCPUs (AMD EPYC, Intel Xeon).", "PBEsol single points without a core hole and with each, in VASP, from a semilocal warm-up, 4 runs (119 to 120 atoms): 269 to 581 s each on 16 vCPUs (Intel Xeon).", "PBEsol single point without a core hole, in VASP, from a semilocal warm-up (120 atoms): 191 s on 16 vCPUs (AMD EPYC)."]}